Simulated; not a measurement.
{"material": "amorphous Ga₁₆S₄₆Se₃₈", "family": "infrared chalcogenide glasses", "design": {"base": "S", "second": "Ga", "second_percent": 16, "third": "Se", "third_percent": 38, "fourth": null, "fourth_percent": 0}, "nominal_atomic_percent": {"Ga": 16.0, "S": 46.0, "Se": 38.0}, "method": "A learned potential (a NEP) made 4 melts of about 100 atoms at 1400 K. The DFT code then cooled them on r²SCAN+rVV10's own forces, from 1200 to 300 K at 14 K/ps under 0.3 GPa, at Γ, with large-core PAW datasets, a cutoff of 300 eV, a smearing of 0.15 eV, steps of 7 fs and a loose convergence of the electrons. It then relaxed the atoms and the volume at 0 K, with its usual datasets. The load was chosen to bring six trial glasses near their measured densities when a learned potential cooled them. So fast a quench leaves more disorder than a real glass has, and the composition may really crystallise or unmix. The DFT code calculated the cells in r²SCAN+rVV10 at Γ, without spin. A cell counts as relaxed if no force is over 0.15 eV/Å. A learned potential proposes how the ions follow a strain or a field, and directions in which it slides are pinned. That can leave one cell's modulus a fifth too high. The moduli are Voigt's averages, an upper bound. Neighbours are counted within 0.4 Å of the sum of their covalent radii but not across four-membered rings, and their means are over the atoms. The mean bond length averages each kind of bond's median. The formation energy is from the elements' crystals, in the same build and at the same cutoff but on their own k-meshes, with no correction. The electrons' responses are plain r²SCAN's. ε∞ and the Born charges are by perturbation theory, on a shifted 2×2×2 mesh. The spectrum is the DFT code's, of independent electrons on a 2×2×2 mesh, with the empty bands raised by HSE06's shift. Tauc's line is fitted where α is 100,000 to 400,000 per cm. The index is at 1550 nm, from that spectrum alone. The index leaves out the defects' absorption, below the Tauc gap or under 0.25 eV in r²SCAN. From that cut up to the foot of the range of Tauc's fit, or to 0.2 eV above the cut if that is higher, ε₂ is capped by a curve of Tauc's form, (1 − cut/E)², which is scaled to meet the spectrum there, so that ε₂ falls to zero with no step. That shape is a choice. The index's standard error holds the cut and the cap still. A nearly gapless cell's index can be a fifth from the others'. The gap between a cell's HSE06 levels is left out where its gap at Γ in r²SCAN+rVV10 is under 0.25 eV, as such a cell may have a lower state with spin. In plain r²SCAN the mean gap of the cells whose HSE06 gaps are given is 0.92 eV at Γ, but 0.84 eV on the spectrum's mesh, so a gap at Γ can overstate a cell's band gap.", "check_against_measurements": "None of these values has been checked against measurements.", "density_g_per_cm3": {"mean": 3.396, "standard_error": 0.041, "cells": 4}, "youngs_modulus_gpa": null, "refractive_index": {"mean": 2.38, "standard_error": 0.032, "cells": 4}, "static_dielectric_constant": {"mean": 8.342, "standard_error": 0.925, "cells": 2}, "tauc_gap_ev": {"mean": 1.707, "standard_error": 0.107, "cells": 4}, "mean_coordination": {"mean": 2.46, "standard_error": 0.0, "cells": 4}, "mean_bond_length_angstrom": {"mean": 2.282, "standard_error": 0.003, "cells": 4}, "formation_energy_ev_per_atom": {"mean": -0.183, "standard_error": 0.002, "cells": 4}, "reuss_lower_bound_on_youngs_modulus_gpa": null, "neighbours": {"Ga": {"S": {"number": 2.562, "median_distance_angstrom": 2.292}, "Se": {"number": 1.422, "median_distance_angstrom": 2.434}}, "S": {"Ga": {"number": 0.891, "median_distance_angstrom": 2.292}, "S": {"number": 0.707, "median_distance_angstrom": 2.052}, "Se": {"number": 0.571, "median_distance_angstrom": 2.223}}, "Se": {"Ga": {"number": 0.599, "median_distance_angstrom": 2.434}, "S": {"number": 0.691, "median_distance_angstrom": 2.223}, "Se": {"number": 0.882, "median_distance_angstrom": 2.366}}}, "spectrum": {"note": "Near and below the gap it includes the defect states that so fast a quench leaves. There one cell's transition can dominate, and so coarse a mesh can exaggerate it. Points that those lowest transitions dominate are left out.", "photon_energy_ev": [1.2, 1.7, 2.2, 2.7, 3.2, 3.7, 4.2, 4.7], "epsilon_2": [0.876, 0.298, 1.368, 2.557, 4.073, 5.278, 5.564, 5.756]}, "each_cells_hse06_gap_between_levels_at_gamma_ev": [1.526, null, 2.069, 0.507], "hse06_shift_of_the_spectrum_ev": 0.582, "each_cells_refractive_index": [2.471, 2.332, 2.358, 2.355], "notes_on_the_results": {"why_null": "Values of youngs_modulus_gpa and reuss_lower_bound_on_youngs_modulus_gpa that aren't known to be sound are left out.", "remarks": ["Cell 2 gave no elastic constants. The learned potential, which proposes the ions' moves, kept sliding into other minima.", "Cell 2 gave no response to a field. Its gap in r²SCAN is under 0.25 eV, at Γ or on a 2×2×2 mesh, which is too narrow for a response to a field.", "Cell 4 gave no response to a field. Its gap in r²SCAN is under 0.25 eV, at Γ or on a 2×2×2 mesh, which is too narrow for a response to a field.", "HSE06's highest filled and lowest empty levels at Γ may be a defect's.", "HSE06's shift is how much further apart it puts the six levels on each side of the gap, on average, than r²SCAN does.", "Tauc's line is fitted to the cells' mean r²SCAN spectrum of independent electrons, raised by HSE06's shift, where α is 100,000 to 400,000 cm⁻¹.", "The cells that have a spectrum have a mean density of 3.396 g/cm³.", "The index depends on the place and the shape of its cut. With a linear ramp from 0.2 eV below the cut to 0.2 eV above it, in place of the cap, it would be 2.395."]}, "run_times": ["melt and quench on a learned NEP in LAMMPS, and an anneal on PET-MAD-S 1.6, of which only 4 hot melts are used here, 6 runs (100 atoms): 1,242 to 1,304 s each on 4 vCPUs (AMD EPYC).", "r²SCAN+rVV10 dynamics in the DFT code, for one of a quench's four stages, 16 runs (100 atoms): 261 to 416 s each on one H100.", "r²SCAN+rVV10 relaxation, 4 runs (100 atoms): 187 to 292 s each on 8 vCPUs (Intel Xeon).", "r²SCAN optical spectrum and HSE06 levels in the DFT code, 4 runs (100 atoms): 78 to 173 s each on 16 vCPUs (AMD EPYC, Intel Xeon).", "r²SCAN+rVV10 elastic constants in the DFT code, with the ions' moves proposed by the learned potential PET-MAD-S 1.6, 3 runs (100 atoms): 171 to 211 s each on 16 vCPUs (AMD EPYC, Intel Xeon).", "r²SCAN response to a field in the DFT code, 2 runs (100 atoms): 24 to 25 s each on one H100.", "r²SCAN+rVV10 force constants in the DFT code, along moves proposed by the learned potential PET-MAD-S 1.6, 2 runs (100 atoms): 164 to 202 s each on 16 vCPUs (AMD EPYC).", "elastic constants in the DFT code, with no result: 264 s on 16 vCPUs (Intel Xeon)."]}